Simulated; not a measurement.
{"formula": "Hf2W4Al3C3", "space_group": "C2/c", "property": "orbital make-up of the electronic states", "method": {"name": "r²SCAN, with Löwdin's projections of the states", "program": "our DFT code", "known_error": "In our tests on 61 crystals, our DFT code and VASP agreed within 0.05 eV on a centre and 1 point on a share nine times in ten, but another choice of orbitals often changes a share by 10 to 60% of itself, and typically moves a centre by 0.1 eV, or by 0.3 for an early metal's d and 0.7 for a metal's p."}, "notes": ["Our DFT code projects the states on free atoms' orbitals, made orthogonal by Löwdin's method, and our own script averages over energy, so counts and shares are approximate.", "A shell's centre is the mean energy of the middle 80% of its filled states, over all its element's atoms, and its marks are the means around their 10% and 90% points. Its count includes its share of the bonds, so a formally empty shell has one too.", "Energies are from the Fermi level, and states are counted down to −17 eV. A shell may have gaps between its marks, so its centre is a mean and needn't be a level. Weight in a distant band can pull a mark far out, and the centre too.", "Densities of states are of both spins, and are converged to about 5%, except beside narrow peaks and in dips. Those at the Fermi level are averaged over about 0.1 eV, so beside a steep edge they take in its tail.", "The rest of the states lies in shells that aren't named, such as most elements' outer s, or in no orbital, as between the atoms. Most metals' empty p shells aren't projected on, so their neighbours' counts and shares take in part of that weight.", "These states are calculated without spin–orbit coupling, which would split Hf 5d and W 5d."], "structure": {"cell": {"a": 9.248, "b": 5.352, "c": 13.893, "beta": 103.23}, "sites": [["Hf", "8f", 0.044, 0.0828, 0.8862], ["W", "8f", 0.1092, 0.4106, 0.0803], ["W", "8f", 0.2264, 0.4182, 0.4197], ["Al", "4e", 0, 0.4357, 0.25], ["Al", "8f", 0.2387, 0.1527, 0.2501], ["C", "4c", 0.25, 0.25, 0], ["C", "8f", 0.0813, 0.2432, 0.4999]], "relaxed_in": "r²SCAN", "starting_structure": "a calculated one from the Open Quantum Materials Database"}, "values": {"filled_shells": {"Hf 5d": {"electrons_per_atom": 3.0, "centre_eV": -3.16, "lower_mark_eV": -8.5, "upper_mark_eV": -0.5}, "W 5d": {"electrons_per_atom": 4.9, "centre_eV": -3.71, "lower_mark_eV": -8.3, "upper_mark_eV": -0.6}, "Al 3p": {"electrons_per_atom": 2.3, "centre_eV": -3.81, "lower_mark_eV": -7.8, "upper_mark_eV": -1.5}, "C 2p": {"electrons_per_atom": 3.2, "centre_eV": -5.51, "lower_mark_eV": -7.4, "upper_mark_eV": -3.0}}, "states_at_the_fermi_level_per_eV_per_atom": 0.41, "mean_states_per_eV_per_atom_in_ranges_from_the_fermi_level": {"−1.5 to 0 eV": 0.42, "−0.3 to 0 eV": 0.5, "0 to 0.3 eV": 0.36, "0 to 1.5 eV": 0.41}, "shares_at_the_fermi_level_percent": {"W 5d": 58, "Hf 5d": 19, "Al 3p": 7, "C 2p": 6, "the rest": 10}, "states_at_the_fermi_level_per_eV_per_atom_of_its_element": {"Hf 5d": 0.47, "W 5d": 0.72, "Al 3p": 0.11, "C 2p": 0.11}}, "ground_state": {"method": "r²SCAN", "program": "our DFT code", "energy_above_hull_meV_per_atom": 85, "magnetic_order": "none"}, "notes_on_the_results": {"notes": ["Within 1.5 eV of the Fermi level the density of states, per eV and atom and averaged over about 0.1 eV, is highest (0.54) at −1.10 eV. Within 1.5 eV of the Fermi level it is lowest (0.27) at −1.40 eV."]}, "run_times": {"this_property": ["Our DFT code, r²SCAN single point with density of states (24 atoms, 8×8×8 k-mesh, 15×15×15 k-mesh for the density of states): 8.9 min on 16 vCPUs (Intel Xeon)."]}}